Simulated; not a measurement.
{"property": "adsorption energy", "adsorbate": "POCl3", "adsorbate_name": "phosphoryl chloride", "adsorbate_formula": "Cl3OP", "surface": "α-cristobalite SiO₂(101) with 4.9 single silanols per nm²", "series": ["Adsorption of compounds of P on α-cristobalite SiO₂(101) with 4.9 single silanols per nm², changing the ligands", "Adsorption of POCl3 on the metals, nitrides and oxides that meet in selective deposition, changing the surface"], "definition": "The energy of the slab with one adsorbate, less those of the relaxed clean slab and the free adsorbate, so that a negative one means binding. It has no zero-point, thermal or spin–orbit term.", "method": "Plane-wave PAW DFT, with a dipole correction and Gaussian smearing of 0.01 eV, extrapolated to none. r²SCAN+rVV10 relaxed the slabs at a cutoff of 570 eV with the Γ point. rev-vdW-DF2, RPBE-D3, HSE06-D3 and ωB97M-V are self-consistent single points on those structures, at 510 eV (570 for ωB97M-V). D3 is the dftd3 library's, with zero damping for RPBE and Becke–Johnson damping for HSE06. The free adsorbate is in a box, at Γ. The DFT code's cutoffs are the middle of a smooth edge, and its single points have its search for lower electronic states. The slab's runs have no spin, and that with the adsorbate was tested for a magnetic state.", "slab": "The slab was cut from the bulk crystal, with two sheets of tetrahedra. Its lowest layers are held at the bulk's places, and their cut bonds are capped with H. Its top was annealed with the learned potential PET-MAD-S 1.6, and r²SCAN+rVV10 then chose among several forms. Its cell has 64 O, 32 Si and 16 H, and one adsorbate on one side, which is 0.61 per nm².", "search": "The learned potential PET-MAD with D3 and another learned potential proposed poses from 208 starts and 48 further moves. DFT took a few steps in 10 trials, and went on to relax 5. The search was for the whole molecule, and didn't look for its reactions, whose products may lie much lower. Starts were put in contact, so a barrier may lie between the gas and a structure here.", "known_errors": "Against 14 measured energies of small molecules on hydroxylated silica, r²SCAN+rVV10 failed our check. It missed them by 0.51 eV on average (95% of their mean), mostly binding too strongly, and changes between like cases by 0.30 eV (326%). The other methods' errors in the energies were 83% in rev-vdW-DF2, 78% in RPBE-D3, 101% in HSE06-D3 and 93% in ωB97M-V. All but one of those cases set a powder against the best site of a small patch of glass, which has deep hollows and strained Si. They leave out additions across a Si–O bond, by a rule made after the first results. On quartz, the one crystal, r²SCAN+rVV10's error was 5%. None of those adsorbates had Cl or P. In 76 adsorptions of molecules on silicon and, less often, its oxide and nitride, mostly weak ones, the mean differences from our values corrected to CCSD(T) were 8% (0.05 eV) for r²SCAN+rVV10, 10% for rev-vdW-DF2, 12% for ωB97M-V, 15% for RPBE-D3 and 17% for HSE06-D3. In 70 random cases, two searches that were at least as thorough as this one differed by over 0.05 eV in five (by up to 1.2 eV, or about 50%), and in a sixth only one of them found a minimum with the molecule whole. So a lower structure is missed in a few per cent or more. In 25 cases, 1.3 to 2 times the area moved the energy by 0.02 eV on average (1%), and 0.19 at most. In 27 cases on nine crystalline faces, a slab half as thick again moved it by 0.01 eV on average (1%) and 0.08 at most, but on rutile TiO₂(110) the thickness moved it by up to 0.3 eV (12%).", "adsorption_energy_eV": {"r²SCAN+rVV10": -0.67, "rev-vdW-DF2": -0.57, "RPBE-D3": -0.53, "HSE06-D3": -0.78, "ωB97M-V": -0.71}, "agreement": "The 5 functionals agree on the sign. They span 0.25 eV, or 37% of r²SCAN+rVV10's value.", "log10_of_the_desorption_rate_per_s": {"about": "Only an estimate, which takes the binding energy for the barrier. Its prefactor of 1e16 per second is assumed, and could be off by two or three powers of ten. Each 0.1 eV of error in the energy is about another, and r²SCAN+rVV10 mostly binds too strongly, so the true rate is probably higher, and may lie outside the range. A reaction may come first.", "150 °C": {"r²SCAN+rVV10": 8, "range_over_the_functionals": [7, 10]}, "300 °C": {"r²SCAN+rVV10": 10, "range_over_the_functionals": [9, 11]}}, "in_r²SCAN+rVV10": {"geometry": {"about": "A bond here is a distance within 0.4 Å of the sum of two covalent radii, or 0.3 Å with H.", "binding": "No atom of it is within bonding distance of the surface. It accepts 2 hydrogen bonds.", "hydrogen_bonds_ang": [{"surface O–H···O": 1.89}, {"surface O–H···O": 2.04}], "height_of_its_lowest_O_over_the_outermost_O_ang": 1.01, "its_most_changed_bonds_free_and_adsorbed_ang": {"P–Cl": [[2.003, 1.984], [2.003, 1.984], [2.004, 1.997]], "P–O": [[1.451, 1.467]]}, "largest_move_in_the_slab_but_for_H_ang": {"O": 0.38}, "shortest_distance_to_its_periodic_images_ang": 10.08}, "parts_of_the_energy_eV": {"straining_the_slab": 0.22, "straining_the_adsorbate": 0.03, "joining_the_two_in_those_shapes": -0.92}, "rVV10's_term_within_the_whole_eV": -0.26, "bader_charges_e": {"net_on_the_adsorbate's_atoms": 0.03, "at_its_closest_bonds_before_and_after": {"surface H (which had bonds to 1 O)": [0.62, 0.65], "adsorbate O (which had bonds to 1 P)": [-1.42, -1.47]}}, "dipole_of_the_free_adsorbate_debye": 2.36, "shift_of_the_vacuum_level_on_adsorption_eV": -0.55, "vibrations": {"about": "Harmonic and unscaled. The slab is fixed. Modes against the surface are rough, and those under 100 cm⁻¹ aren't listed.", "free_per_cm": [1324, 579, 576, 471, 328, 327, 262, 186, 185], "adsorbed_per_cm": [1257, 606, 592, 484, 362, 337, 271, 199, 191], "change_of_zero_point_energy_on_adsorption_eV": 0.02}, "other_relaxed_structures": [{"binding": "No atom of it is within bonding distance of the surface, and it has no ordinary hydrogen bond.", "energy_from_the_same_zero_eV": -0.42}], "structure": {"about": "In Å, from the slab's nearest atom, with z along the outward normal.", "cell_ang": [[12.857, 0.0, 0.0], [-2.052, 12.692, 0.0], [0.0, 0.0, 29.0]], "adsorbate": ["P -2.42 -0.33 1.70", "O -1.55 0.56 0.92", "Cl -4.35 -0.10 1.30", "Cl -2.28 -0.01 3.67", "Cl -2.01 -2.25 1.47"], "nearest_atoms_of_the_slab": ["H 0.00 0.00 0.00", "H -2.25 2.30 0.11", "O 0.77 -0.40 -0.43", "O -2.85 2.79 -0.46", "O -2.21 0.78 -2.08", "O -3.38 -1.55 -1.49", "O 0.53 3.19 -0.07", "O -4.94 -3.28 -0.14", "H 1.22 2.62 0.28", "Si -3.04 2.16 -1.95", "H -4.75 -4.22 -0.09", "Si -2.35 -0.78 -2.47", "Si -4.66 -2.55 -1.57", "O -0.89 -1.42 -2.30"]}}, "orbital_levels_from_the_vacuum_eV": {"about": "A thin slab's edges differ from a thick crystal's, and may be those of either face. An empty level within 1.2 eV of the vacuum is left out.", "r²SCAN+rVV10": {"clean_slab_over_the_whole_zone": {"highest_filled": -8.31, "lowest_empty": -1.59}, "free_adsorbate": {"highest_filled": -8.3, "lowest_empty": -2.76}, "with_the_adsorbate_on_the_mesh": {"highest_filled": -7.67, "lowest_empty": -2.82, "shares_of_those_on_the_adsorbate": [0.0, 0.97]}}, "HSE06": {"clean_slab_over_the_whole_zone": {"highest_filled": -9.17, "lowest_empty": -1.4}, "free_adsorbate": {"highest_filled": -9.08, "lowest_empty": -2.44}, "with_the_adsorbate_on_the_mesh": {"highest_filled": -8.56, "lowest_empty": -2.45, "shares_of_those_on_the_adsorbate": [0.0, 0.97]}}}, "runs_below": "They are those on the slab with its adsorbate, and any that ran out of memory. The references' had like inputs, and are left out with their warnings. The first steps were stopped after six on purpose, which the DFT code can call a failure.", "run_times": ["relaxations with a learned potential, and not DFT (117 atoms): 43 s on one shared H100.", "search for poses with the learned potential PET-MAD-S 1.6.0 and D3 (117 atoms): 1,128 s on 16 vCPUs (Intel Xeon).", "r²SCAN+rVV10 first steps from several poses in the DFT code, 3 runs (117 atoms): 254 to 335 s each on 8 vCPUs (AMD EPYC, Intel Xeon).", "r²SCAN+rVV10 relaxation, 5 runs (117 atoms): 114 to 271 s each on 8 vCPUs (AMD EPYC).", "r²SCAN+rVV10 forces at displaced structures, for vibrations, in the DFT code (117 atoms): 1,232 s on 8 vCPUs (Intel Xeon).", "r²SCAN+rVV10 single point, 3 runs (117 atoms): 118 to 303 s each on 8 vCPUs (AMD EPYC).", "rev-vdW-DF2 and RPBE single points (117 atoms): 53 s on 8 vCPUs (AMD EPYC).", "HSE06 single point (117 atoms): 14 s on one H200.", "ωB97M-V single point (117 atoms): 27 s on one H200."]}